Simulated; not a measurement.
{"formula": "Ge3N4", "space_group": "I-43d", "property": "second-order optical susceptibility", "method": {"name": "r²SCAN perturbation theory to third order, for the electrons at low frequency with the ions held", "program": "The DFT code, with our own scripts for the figures over directions", "known_error": "In our tests on 17 crystals with gaps over 1.5 eV in r²SCAN, a main entry was typically 15% from the one measured with infrared light and at worst 3 times it, in NaNO₂, and small entries were far rougher."}, "notes": ["The response has local fields but no excitons, and keeps r²SCAN's own gap, which is about 2.4 eV on its k-mesh, though a mesh can miss the band edges.", "d is half of χ⁽²⁾, in Voigt's notation with x, y and z along a, b and c. Symmetry, and Kleinman's at low frequency, gives the entries that aren't listed, and all change sign in the inverted crystal.", "A powder's d is Kurtz and Perry's root mean square over orientations, which ignores phase matching. The largest d is a size, without its sign.", "A direction in square brackets is a lattice vector's.", "The remaining notes are on the crystal's structure and ground state.", "A real form can lie above another if it is made at high pressure or temperature. DFT can also misrank two forms, as r²SCAN puts rutile above anatase, and hcp Co above bcc.", "The gap in r²SCAN is typically 20 to 30% too narrow, by our tests."], "caution": "The crystal's structure or ground state is in some doubt; see the notes after the results.", "values": {"powder_d_pm_per_V": 5.98, "largest_d_with_pump_and_harmonic_polarised_alike_pm_per_V": 8.17, "light_polarised_for_that_d": "along [111]", "d_pm_per_V": {"d14": 7.08}, "refractive_index": 2.303, "miller_ratio_pm_per_V": 0.075}, "measured": ["Measured on Ge3N4 (Fd-3m): refractive index 2.4 (Brillouin scattering combined with laser ultrasonics)."], "structure": {"cell": {"a": 6.806}, "sites": [["Ge", "12a", 0.375, 0, 0.25], ["N", "16c", 0.2227, 0.2227, 0.2227]], "relaxed_in": "r²SCAN", "starting_structure": "a calculated one from the Alexandria database"}, "ground_state": {"method": "r²SCAN", "program": "dft", "energy_above_hull_meV_per_atom": 58, "magnetic_order": "none"}, "notes_on_the_results": {"notes": ["Miller's ratio is the powder's d over the cube of the mean linear susceptibility. The run bounds its own numerical error at 0.02 pm/V in an entry of d.", "The remaining notes are on the crystal's structure and ground state.", "The crystal lies 58 meV per atom above another structure of this formula, one from the Materials Project in space group P31c."]}, "run_times": {"this_property": ["r²SCAN DFPT Raman tensors and χ⁽²⁾ with their ground state (14 atoms, 4×4×4 k-mesh, 5×5×5 k-mesh for the density and further k-points of its own for the field's response): 55 s on 16 vCPUs (Intel Xeon)."]}}